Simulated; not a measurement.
{"formula": "Ir2ZrAl", "space_group": "I4/mmm", "property": "plasma frequency and Fermi velocity", "method": {"name": "r²SCAN", "program": "The DFT code and BoltzTraP2 26.3.1", "known_error": "In our tests on 28 metals, its plasma frequencies missed the measured ones by 13% in the median and were mostly too high, most of all in the magnets Fe and FeSn, at 1.7 and 2.6 times the measured."}, "notes": ["BoltzTraP2 interpolated the bands from 301 irreducible k-points. The sums over the Fermi surface are at 300 K, without spin–orbit coupling. The plasma frequency is Drude's, unscreened. All electrons are taken to have one mean free path λ, which isn't calculated. Correlations that make electrons heavier are left out."], "caution": "Some of these results are doubtful; see the notes after them.", "structure": {"cell": {"a": 4.243, "c": 7.014}, "sites": [["Ir", "4d", 0, 0.5, 0.25], ["Zr", "2a", 0, 0, 0], ["Al", "2b", 0, 0, 0.5]], "relaxed_in": "r²SCAN", "starting_structure": "a calculated one from the Alexandria database"}, "values": {"plasma_frequency_eV": 5.15, "rms_fermi_velocity_1e5_m_per_s": 8.95, "resistivity_times_mean_free_path_1e-16_ohm_m2": 16.8, "lowest_plasma_frequency_eV": 1.29, "highest_plasma_frequency_eV": 8.74, "resistivity_times_mean_free_path_along_best_axis_1e-16_ohm_m2": 5.88, "resistivity_times_mean_free_path_along_worst_axis_1e-16_ohm_m2": 227}, "ground_state": {"method": "r²SCAN", "program": "dft", "energy_above_hull_meV_per_atom": 10, "magnetic_order": "none"}, "notes_on_the_results": {"notes": ["The plasma frequency is 1.29 eV in the ab plane and 8.74 along c, with a root mean square of 5.15. On their own k-mesh, these sums have 0.20 states per eV and atom at the Fermi level.", "The resistivity times λ is 227 × 10⁻¹⁶ Ω m² in the ab plane and 5.88 along c, with a harmonic mean of 16.8.", "Its free electrons move almost only along one direction. Such a metal often opens a gap by a Peierls distortion, which needs a larger cell or less symmetry than the relaxation allows."]}, "run_times": {"this_property": ["r²SCAN single point with band energies, 3 runs (4 atoms, 9×9×9 k-mesh): from 8 s (bands at 114 k-points) to 11 s (bands at 320 k-points) on 4 vCPUs (AMD EPYC), summing to 29 s.", "BoltzTraP2, band interpolation and Boltzmann transport, 2 runs (4 atoms, 3 bands): 9 s (114 irreducible k-points) and 9 s (301 irreducible k-points) on 4 vCPUs (Intel Xeon).", "Together these used 3.1 vCPU-minutes."]}}